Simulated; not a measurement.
{"formula": "AlPO4", "space_group": "P2_1", "property": "effective masses", "method": {"name": "r²SCAN without spin–orbit coupling or phonons, as the bare bands' conductivity masses, averaged over each edge's carriers at 300 K", "program": "The DFT code and BoltzTraP2 26.3.1", "known_error": "We have no test on bands as narrow as its holes', whose masses depend strongly on the functional, and whose real carriers often hop as small polarons, while in our tests the electrons' masses of 12 semiconductors were 8% off HSE06's."}, "notes": ["A carrier's mass is the harmonic mean over directions.", "The distance to the next band is the least at one k-point, among the states within 0.1 eV of the edge.", "Values are capped at 50 mₑ. A heavier mass is only rough, and the interpolation's noise can make it far too light.", "Coordinates of k are in the reciprocal axes of the conventional cell.", "The remaining notes are on the crystal's structure and ground state.", "A real form can lie above another if it is made at high pressure or temperature. DFT can also misrank two forms, as r²SCAN puts rutile above anatase, and hcp Co above bcc.", "The gap in r²SCAN is typically 20 to 30% too narrow, by our tests."], "caution": "The crystal's structure or ground state is in some doubt; see the notes after the results.", "values": {"electron_mass_mₑ": 0.57, "electron_density_of_states_mass_mₑ": 0.57, "effective_density_of_conduction_states_at_300_K_per_cm3": 1.1e+19, "conduction_bottom_at": "Γ", "distance_to_the_next_conduction_band_eV": 2.11, "hole_mass_mₑ": 3.4, "hole_masses_by_direction_mₑ": {"along b": 1.6, "along a": 3.8, "normal to the ab plane": "over 50"}, "hole_density_of_states_mass_mₑ": 7.5, "effective_density_of_valence_states_at_300_K_per_cm3": 5.2e+20, "valence_top_at": "zone-boundary point k = (0, 0, 0.5)", "distance_to_the_next_valence_band_eV": 0.06}, "structure": {"cell": {"a": 4.982, "b": 8.299, "c": 5.09, "beta": 119.03}, "sites": [["Al", "2a", 0.0743, 0, 0.3319], ["P", "2a", 0.2536, 0.6258, 0.3234], ["O", "2a", 0.0687, 0.5162, 0.418], ["O", "2a", 0.1501, 0.7994, 0.308], ["O", "2a", 0.203, 0.5718, 1.0158], ["O", "2a", 0.4049, 0.1149, 0.4502]], "relaxed_in": "r²SCAN", "starting_structure": "a calculated one from the Materials Project"}, "ground_state": {"method": "r²SCAN", "program": "dft", "energy_above_hull_meV_per_atom": 10, "magnetic_order": "none"}, "notes_on_the_results": {"notes": ["The valence band comes within 0.02 eV of its top at Γ too.", "Holes, whose edge lies at the zone-boundary point k = (0, 0, 0.5): 1.60 mₑ along b, 3.78 along a and 380 normal to the ab plane, with a harmonic mean of 3.36. Their band comes within 0.02 eV of that edge at Γ, where the gap counts as direct. Their density-of-states mass, with all bands and valleys, is 7.53 mₑ. At the edge's own wavevector, the next band lies 0.45 eV lower. Among the states within 0.1 eV of the edge, that vertical distance falls to about 0.06 eV.", "The remaining notes are on the crystal's structure and ground state.", "The crystal lies 10 meV per atom above another structure of this formula, a measured one (COD 9010367) in space group P3_121."]}, "run_times": {"this_property": ["r²SCAN single point with band energies, 5 runs (12 atoms, 48 k-points): from 10 s (bands at 100 k-points) to 18 s (bands at 281 k-points) on 16 vCPUs (AMD EPYC), summing to 66 s.", "r²SCAN single point with band energies (12 atoms, 48 k-points, bands at 1 k-point): 10 s on 4 vCPUs (AMD EPYC).", "BoltzTraP2, band interpolation and Boltzmann transport (12 atoms, 5 bands, 523 irreducible k-points): 8 s on 4 vCPUs (Intel Xeon).", "Together these used 19 vCPU-minutes."]}}